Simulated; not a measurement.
{"formula": "Ta3Al5", "space_group": "Cmmm", "property": "electric field gradients and quadrupole couplings", "method": {"name": "r²SCAN", "program": "dft", "known_error": "In our tests on 74 crystals, 83 quadrupole couplings of various elements lay typically 10% from the measured ones, and within 25% four times in five, though small ones can be far off."}, "notes": ["The gradients are for atoms at rest. Vzz is the tensor's principal value of largest size. A coupling is the size of eQVzz/h, for the isotope's tabulated quadrupole moment Q (Stone, IAEA, INDC(NDS)-0833, 2021). A site's number counts its element's sites in the structure's order.", "Spin–orbit coupling is left out, which can move the gradients at and beside Ta. In our tests it moved some heavy elements' by next to nothing, and Bi's in Bi₂Se₃ by over half."], "caution": "Some of these results are doubtful; see the notes after them.", "structure": {"cell": {"a": 8.096, "b": 8.392, "c": 3.81}, "sites": [["Ta", "2a", 0, 0, 0], ["Ta", "4h", 0.2604, 0, 0.5], ["Al", "2b", 0.5, 0, 0], ["Al", "4e", 0.25, 0.25, 0], ["Al", "4j", 0, 0.2448, 0.5]], "relaxed_in": "r²SCAN", "starting_structure": "a calculated one from the Alexandria database"}, "values": {"sites": {"Ta1": {"Vzz_1e21_V_per_m2": -12.8, "asymmetry": 0.84, "isotope": "181Ta", "quadrupole_coupling_size_MHz": 984, "highest_NQR_line_MHz": 195}, "Ta2": {"Vzz_1e21_V_per_m2": 8.95, "asymmetry": 0.25, "isotope": "181Ta", "quadrupole_coupling_size_MHz": 686, "highest_NQR_line_MHz": 146}, "Al1": {"Vzz_1e21_V_per_m2": 3.43, "asymmetry": 0.1, "Vzz_axis": "along b", "isotope": "27Al", "quadrupole_coupling_size_MHz": 12.1, "highest_NQR_line_MHz": 3.64}, "Al2": {"Vzz_1e21_V_per_m2": -2.33, "asymmetry": 0.61, "Vzz_axis": "at 77° to its shortest bond (to Al)", "isotope": "27Al", "quadrupole_coupling_size_MHz": 8.26, "highest_NQR_line_MHz": 2.33}, "Al3": {"Vzz_1e21_V_per_m2": -1.96, "asymmetry": 0.16, "Vzz_axis": "along b", "isotope": "27Al", "quadrupole_coupling_size_MHz": 6.93, "highest_NQR_line_MHz": 2.07}}}, "ground_state": {"method": "r²SCAN", "program": "dft", "energy_above_hull_meV_per_atom": 82, "magnetic_order": "none"}, "notes_on_the_results": {"notes": ["By Löwdin's projections, Al1's p orbital along the axis of Vzz holds 0.58 electrons, and the two across it 0.76 each on average; Al2's p orbital along the axis of Vzz holds 0.88 electrons, and the two across it 0.70 each on average; Al3's p orbital along the axis of Vzz holds 0.85 electrons, and the two across it 0.71 each on average. These counts move charge from anions to cations, so they compare only between sites with like neighbours, and to about 0.03 electron. In our tests an imbalance of under 0.2 electron followed the gradient poorly.", "At Ta1 and Ta2, a coarser mesh of k-points may change the gradient by up to a quarter, or by 0.04 × 10²¹ V/m² where it is small.", "Where the asymmetry is near 1, Vzz's sign and axis say little."]}, "run_times": {"this_property": ["r²SCAN single point with electric field gradients, 2 runs (8 atoms): 8 s (1,408 k-points) and 12 s (2,940 k-points) on 16 vCPUs (AMD EPYC).", "r²SCAN single point (8 atoms, 700 k-points): 21 s on 4 vCPUs (Intel Xeon).", "Together these used 6.7 vCPU-minutes."]}}